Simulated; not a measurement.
{"formula": "CaSeO3", "space_group": "Pnma", "property": "electric field gradients and quadrupole couplings", "method": {"name": "r²SCAN", "program": "dft", "known_error": "In our tests on 74 crystals, 83 quadrupole couplings of various elements lay typically 10% from the measured ones, and within 25% four times in five, though small ones can be far off."}, "notes": ["The gradients are for atoms at rest. Vzz is the tensor's principal value of largest size. A coupling is the size of eQVzz/h, for the isotope's tabulated quadrupole moment Q (Stone, IAEA, INDC(NDS)-0833, 2021). A site's number counts its element's sites in the structure's order.", "The remaining notes are on the crystal's structure and ground state.", "The gap in r²SCAN is typically 20 to 30% too narrow, by our tests."], "caution": "The crystal's structure or ground state is in some doubt; see the notes after the results.", "values": {"sites": {"Ca": {"Vzz_1e21_V_per_m2": -1.5, "asymmetry": 0.4, "isotope": "43Ca", "quadrupole_coupling_size_MHz": 1.48, "highest_NQR_line_MHz": 0.312}, "Se": {"Vzz_1e21_V_per_m2": -36.0, "asymmetry": 0.07}, "O1": {"Vzz_1e21_V_per_m2": 13.7, "asymmetry": 0.23, "Vzz_axis": "towards a neighbouring Se", "isotope": "17O", "quadrupole_coupling_size_MHz": 8.47, "highest_NQR_line_MHz": 2.52}, "O2": {"Vzz_1e21_V_per_m2": 13.4, "asymmetry": 0.16, "Vzz_axis": "towards a neighbouring Se", "isotope": "17O", "quadrupole_coupling_size_MHz": 8.29, "highest_NQR_line_MHz": 2.47}}}, "structure": {"cell": {"a": 6.44, "b": 8.346, "c": 5.362}, "sites": [["Ca", "4a", 0, 0, 0], ["Se", "4c", 0.0287, 0.25, 0.4834], ["O", "4c", 0.0794, 0.25, 0.796], ["O", "8d", 0.1724, 0.0923, 0.3731]], "relaxed_in": "r²SCAN", "starting_structure": "a calculated one from the Alexandria database"}, "ground_state": {"method": "r²SCAN", "program": "dft", "energy_above_hull_meV_per_atom": 22, "magnetic_order": "none"}, "notes_on_the_results": {"notes": ["By Löwdin's projections, O1's p orbital along the axis of Vzz holds 1.41 electrons, and the two across it 1.79 each on average; O2's p orbital along the axis of Vzz holds 1.41 electrons, and the two across it 1.79 each on average. These counts move charge from anions to cations, so they compare only between sites with like neighbours, and to about 0.03 electron. In our tests such counts followed large changes of a gradient, but not always those of about 10%.", "The remaining notes are on the crystal's structure and ground state.", "The crystal lies 22 meV per atom above another structure of this formula, one from the Materials Project in space group P2_1/c."]}, "run_times": {"this_property": ["r²SCAN single point with electric field gradients (20 atoms, 144 k-points): 23 s on 4 vCPUs (AMD EPYC).", "r²SCAN single point (20 atoms, 144 k-points): 33 s on 4 vCPUs (AMD EPYC).", "Together these used 3.7 vCPU-minutes."]}}